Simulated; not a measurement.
{"formula": "YScMo2", "space_group": "P4mm", "property": "Bader charges", "method": {"name": "r²SCAN, with Bader's analysis of the density", "program": "our DFT code", "known_error": "In our tests on over 100 crystals, our DFT code's and VASP's mean charges of an element differed by 0.01 e in the median, and by about 0.3 e at most, in perchlorates, where our DFT code's match a calculation with all the electrons."}, "notes": ["Sites are numbered by element in the order of the structure's list, and are given only where an element's atoms differ by 0.05 e or more.", "A Bader charge is not an oxidation state: in a salt it's usually smaller, and in an alloy it also counts how the atoms share the space.", "Our own script averages the atoms' charges, and gives any maximum of the density on a bond between two like atoms of a non-metal or metalloid to those atoms.", "Electrons between the atoms, as in an electride, count as an atom's unless the density has a maximum there."], "values": {"mean_charges_e": {"Y": 1.01, "Sc": 1.08, "Mo": -1.04}, "charges_of_unlike_sites_e": {"Mo1": -1.09, "Mo2": -1.0}, "mean_basin_volumes_Å3": {"Y": 20.4, "Sc": 15.8, "Mo": 24.3}}, "structure": {"cell": {"a": 3.257, "c": 7.991}, "sites": [["Y", "1a", 0, 0, 0], ["Sc", "1b", 0.5, 0.5, 0.3581], ["Mo", "1a", 0, 0, 0.5769], ["Mo", "1b", 0.5, 0.5, 0.7449]], "relaxed_in": "r²SCAN", "starting_structure": "a calculated one from the Alexandria database"}, "ground_state": {"method": "r²SCAN", "program": "our DFT code", "energy_above_hull_meV_per_atom": 113, "magnetic_order": "none"}, "run_times": {"this_property": ["Our DFT code, r²SCAN single point with Bader charges (4 atoms, 2,400 k-points): 24 s on 4 vCPUs (AMD EPYC)."]}}